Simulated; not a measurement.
{"material": "amorphous SiO₂/largely crystalline HfO₂ with an oxide layer of 75% Na and 25% Sn", "family": "dipole layers between amorphous silica and largely crystalline hafnia", "design": {"dopant": "Sn", "codopant": "Na", "share": 75}, "added_cations_1e14_per_cm2": {"Na": 5.44, "Sn": 1.81}, "method": "Learned potentials made this structure. NEP89 quenched the two films, and PET-MAD relaxed them, and then, with every mass set to 25 u, melted the middle of the stack at 5000 K, held it at 3200 K for 4.5 ps, cooled it to 1400 K in 9 ps and then to 100 K, and relaxed it. r²SCAN at 500 eV (PAW, Γ point, dipole correction) then relaxed it for up to 12 steps, towards 0.12 eV/Å. Atoms tagged 0 stayed where the potentials put them, and those tagged 2 moved as one body. The undoped stacks' and crystalline oxides' values were calculated beforehand in the DFT code, with the same PAW files. A threshold shift is the vacuum step of a blank, which is the same stack with a layer of HfO₂, less this stack's.", "check_against_measurements": "This method missed its check: for six elements, differences between mean shifts were 0.32 V off, where 0.25 was allowed and predicting no change gives 0.44. That supports a large change's direction, and not its size. The other quantities are unchecked. No measured shift was compared for Na. No measured shift was compared for Sn.", "limits": "There is no silicon channel, gate metal or fixed charge, and the layer was put at the interface by hand. The potentials have no explicit long-range electrostatics. PET-MAD's energies favour large dipoles more than r²SCAN's do, so it probably exaggerates differences between layers. The slab's free faces can set its gap. The melt's height is fixed by an assumed volume for each oxide, which the added thickness mostly repeats.", "note": "This is one small glass. Its step scatters from glass to glass by 0.6 to 1.2 V, depending on the layer, so only the mean of many is a prediction. A state's shares are as the DFT code divides it among the atoms, and another division would give other shares.", "zero_of_the_shifts": "The blank only adds HfO₂ to HfO₂, which should shift nothing, yet its vacuum step lies 0.26 ± 0.05 V from that of the stack with no layer, for an unknown cause. So the zero of these shifts is unsure by about that much, and those from the blank were mostly more negative than the measured ones.", "threshold_shift_of_all_cells_V": {"mean": -1.238, "standard_error": 0.077, "cells": 121, "mean_from_the_stack_with_no_layer": -0.966}, "r2SCAN": {"vacuum_step_hafnia_less_silica_eV": -0.036, "slab_gap_eV": 3.264, "highest_filled_state_shares": {"O": 0.95, "Si": 0.0, "Hf": 0.05, "Na": 0.0, "Sn": 0.0}, "lowest_empty_state_shares": {"O": 0.56, "Si": 0.05, "Hf": 0.04, "Na": 0.05, "Sn": 0.3}, "threshold_shift_V": -1.967, "largest_force_left_eV_per_angstrom": 0.06, "dopants": {"Na": {"effective_coordination_number": 3.89, "oxygen_bond_angstrom": 2.341, "share_of_its_oxygens_on_Si": 0.65, "share_of_its_oxygens_on_Hf": 0.5}, "Sn": {"effective_coordination_number": 4.75, "oxygen_bond_angstrom": 2.023, "share_of_its_oxygens_on_Si": 0.6, "share_of_its_oxygens_on_Hf": 0.6}}, "Si_O_Si_bridges": 43, "oxygens_on_one_Si": 10, "O_O_bonds": 0}, "structure_from_the_learned_potentials": {"cell_angstrom": [10.5, 10.5, 29.0], "elements": "O O Si O Si Si Si O O O O Si O O O O O O O Si O Si O Si O Si Si O O Si O Si O O O O O Si O O Si O Si Si O O Si O O O O Si Si O O O Si O Si O O O O O O O O Si O Si Si O Hf O O Hf O Hf O O Hf O Hf O O O O O Hf Hf O O Hf O O O O Hf O O Hf O O O O O O O Hf Hf O O O O Hf O Hf O Hf Hf O O Hf Hf Hf O O Hf O O Hf O Hf O O O O Hf O Hf O O O O Na Na Na O O Na Na Na O O O O O Sn Sn", "tags": "011100011011011010010101011011011011110001000101111110110001100010011101221111111222212112211211212112111122122121222221122211212222211122112121111111111111111", "positions_angstrom": [[1.367, 3.552, 9.224], [1.413, 5.214, 11.52], [7.086, 4.582, 9.683], [4.916, 4.135, 12.784], [2.68, 0.043, 7.428], [1.785, 3.06, 7.727], [7.221, 2.867, 6.112], [5.177, 9.406, 13.076], [8.903, 9.166, 11.185], [1.906, 1.447, 7.66], [6.538, 8.238, 11.221], [5.066, 8.21, 11.95], [5.672, 4.278, 8.815], [3.041, 3.792, 18.094], [4.815, 6.723, 12.446], [3.459, 10.0, 8.774], [3.01, 2.969, 14.219], [0.466, 3.497, 6.802], [2.461, 7.602, 8.754], [0.16, 6.012, 15.608], [6.526, 1.433, 5.711], [0.931, 8.998, 13.215], [8.234, 2.994, 7.464], [7.372, 9.544, 10.753], [9.153, 5.465, 6.734], [5.874, 5.455, 12.499], [8.168, 1.803, 14.071], [6.089, 9.77, 6.945], [6.673, 0.324, 11.454], [5.81, 0.404, 12.838], [8.081, 5.749, 9.053], [10.212, 10.036, 10.703], [0.046, 3.068, 11.413], [5.876, 3.805, 6.325], [1.221, 4.812, 16.227], [0.697, 10.126, 12.013], [6.489, 5.227, 11.016], [1.433, 3.717, 10.864], [10.291, 7.312, 8.048], [7.688, 7.738, 7.523], [4.943, 3.433, 7.636], [9.64, 1.121, 14.546], [8.811, 6.591, 7.855], [9.366, 3.856, 6.582], [3.839, 0.305, 6.281], [3.865, 8.55, 10.912], [5.399, 0.698, 6.677], [2.713, 2.95, 11.585], [0.094, 5.658, 13.944], [7.006, 5.807, 13.512], [2.263, 9.393, 14.017], [1.366, 6.014, 12.957], [9.082, 2.414, 11.055], [5.242, 8.067, 8.735], [8.077, 3.323, 10.155], [2.69, 5.795, 13.84], [3.756, 8.474, 9.306], [8.5, 3.417, 5.193], [6.584, 8.789, 8.112], [4.639, 1.514, 12.721], [1.023, 7.55, 12.496], [1.533, 9.385, 7.132], [3.312, 3.668, 7.425], [7.314, 9.8, 9.161], [6.884, 0.711, 14.028], [0.505, 9.265, 9.525], [5.182, 1.82, 7.868], [9.879, 10.198, 15.414], [8.421, 2.18, 12.505], [3.85, 2.943, 12.802], [1.046, 8.33, 8.311], [9.56, 0.993, 10.347], [8.32, 9.553, 22.273], [4.822, 0.489, 23.8], [3.107, 6.314, 18.085], [1.133, 0.033, 18.509], [1.327, 9.288, 20.183], [4.893, 5.223, 18.371], [8.234, 9.278, 20.135], [4.678, 9.272, 19.952], [9.99, 2.599, 19.693], [10.068, 5.421, 21.991], [1.316, 4.302, 22.277], [3.07, 0.165, 21.988], [3.068, 5.413, 21.982], [10.006, 9.221, 18.333], [10.07, 0.17, 21.98], [6.691, 3.908, 18.068], [1.389, 5.202, 18.552], [6.57, 6.889, 23.374], [1.318, 0.487, 23.801], [1.419, 6.688, 20.039], [4.836, 10.473, 18.297], [1.316, 2.93, 23.751], [2.372, 8.855, 18.004], [10.083, 3.945, 18.227], [4.815, 2.931, 23.755], [8.447, 5.334, 18.414], [3.068, 2.887, 21.795], [6.578, 9.159, 18.112], [6.561, 2.613, 19.621], [8.317, 5.741, 23.807], [4.795, 4.792, 16.198], [1.359, 3.995, 20.155], [10.239, 6.417, 18.292], [0.842, 10.324, 16.194], [10.069, 8.144, 21.794], [6.569, 8.142, 21.79], [6.596, 7.826, 19.62], [10.07, 6.891, 23.379], [4.819, 5.74, 23.796], [4.852, 6.735, 19.83], [10.07, 2.894, 21.793], [8.32, 4.052, 20.113], [3.07, 6.886, 23.37], [3.069, 8.139, 21.786], [10.071, 1.638, 23.375], [6.571, 0.17, 21.983], [6.57, 1.636, 23.378], [3.058, 2.507, 19.643], [1.244, 1.502, 19.928], [8.32, 0.488, 23.801], [1.319, 9.553, 22.272], [3.07, 1.636, 23.379], [10.141, 7.84, 19.735], [4.853, 4.027, 20.056], [8.319, 8.183, 23.747], [3.055, 7.79, 19.641], [4.818, 8.181, 23.744], [8.321, 2.929, 23.749], [4.819, 4.298, 22.276], [6.57, 5.417, 21.985], [8.32, 4.305, 22.279], [6.49, 1.158, 17.941], [8.241, 1.471, 19.846], [8.344, 6.749, 19.881], [1.322, 8.181, 23.745], [4.821, 9.552, 22.272], [4.838, 1.489, 19.809], [8.285, 10.441, 18.391], [1.321, 5.74, 23.802], [8.555, 9.999, 16.27], [6.564, 2.891, 21.798], [9.978, 1.253, 18.065], [1.213, 1.548, 13.387], [9.771, 2.943, 16.296], [8.763, 6.899, 12.799], [1.066, 7.368, 15.765], [10.096, 9.103, 14.174], [5.994, 2.598, 16.269], [7.113, 5.088, 15.499], [6.453, 9.117, 15.74], [9.185, 5.694, 16.156], [2.994, 0.95, 18.167], [7.827, 2.948, 15.075], [4.276, 9.633, 16.369], [6.637, 6.39, 18.031], [2.417, 8.944, 16.0], [3.053, 4.622, 15.42]]}, "structure_after_r2SCAN": {"cell_angstrom": [10.5, 10.5, 29.0], "elements": "O O Si O Si Si Si O O O O Si O O O O O O O Si O Si O Si O Si Si O O Si O Si O O O O O Si O O Si O Si Si O O Si O O O O Si Si O O O Si O Si O O O O O O O O Si O Si Si O Hf O O Hf O Hf O O Hf O Hf O O O O O Hf Hf O O Hf O O O O Hf O O Hf O O O O O O O Hf Hf O O O O Hf O Hf O Hf Hf O O Hf Hf Hf O O Hf O O Hf O Hf O O O O Hf O Hf O O O O Na Na Na O O Na Na Na O O O O O Sn Sn", "tags": "011100011011011010010101011011011011110001000101111110110001100010011101221111111222212112211211212112111122122121222221122211212222211122112121111111111111111", "positions_angstrom": [[1.367, 3.552, 9.224], [1.451, 5.186, 11.438], [7.078, 4.59, 9.696], [4.854, 4.05, 12.722], [2.68, 0.043, 7.428], [1.785, 3.06, 7.727], [7.221, 2.867, 6.112], [5.135, 9.309, 13.088], [8.856, 9.22, 11.161], [1.906, 1.447, 7.66], [6.506, 8.188, 11.218], [5.014, 8.158, 11.92], [5.672, 4.278, 8.815], [2.673, 3.546, 17.584], [4.623, 6.647, 12.245], [3.459, 10.0, 8.774], [2.936, 2.841, 14.207], [0.466, 3.497, 6.802], [2.461, 7.602, 8.754], [-0.064, 5.942, 15.376], [6.526, 1.433, 5.711], [0.862, 8.928, 13.056], [8.234, 2.994, 7.464], [7.312, 9.517, 10.754], [9.153, 5.465, 6.734], [5.721, 5.432, 12.465], [8.091, 1.732, 13.947], [6.089, 9.77, 6.945], [6.528, 0.266, 11.408], [5.696, 0.334, 12.81], [8.081, 5.749, 9.053], [10.167, 10.065, 10.646], [-0.011, 3.091, 11.378], [5.876, 3.805, 6.325], [0.884, 4.694, 16.015], [0.66, 10.128, 11.936], [6.491, 5.194, 11.047], [1.405, 3.681, 10.86], [10.291, 7.312, 8.048], [7.688, 7.738, 7.523], [4.943, 3.433, 7.636], [9.518, 0.981, 14.407], [8.811, 6.591, 7.855], [9.366, 3.856, 6.582], [3.839, 0.305, 6.281], [3.851, 8.627, 10.894], [5.399, 0.698, 6.677], [2.653, 2.873, 11.564], [-0.047, 5.634, 13.711], [6.722, 5.956, 13.545], [2.154, 9.383, 13.889], [1.34, 5.957, 12.882], [9.063, 2.408, 10.987], [5.242, 8.067, 8.735], [8.059, 3.324, 10.1], [2.564, 5.62, 13.867], [3.756, 8.474, 9.306], [8.5, 3.417, 5.193], [6.584, 8.789, 8.112], [4.512, 1.42, 12.698], [1.094, 7.498, 12.363], [1.533, 9.385, 7.132], [3.312, 3.668, 7.425], [7.314, 9.8, 9.161], [6.776, 0.7, 13.958], [0.505, 9.265, 9.525], [5.182, 1.82, 7.868], [9.705, 10.02, 15.208], [8.34, 2.095, 12.382], [3.764, 2.877, 12.792], [1.046, 8.33, 8.311], [9.564, 1.021, 10.234], [8.056, 9.342, 21.981], [4.558, 0.277, 23.509], [2.871, 6.084, 17.802], [0.898, -0.153, 18.251], [1.065, 9.087, 19.903], [4.738, 5.088, 18.087], [7.994, 9.08, 19.842], [4.442, 9.078, 19.678], [9.732, 2.4, 19.41], [9.803, 5.21, 21.7], [1.051, 4.09, 21.985], [2.806, -0.046, 21.697], [2.804, 5.201, 21.691], [9.766, 9.046, 18.058], [9.806, -0.041, 21.689], [6.47, 3.754, 17.815], [1.096, 5.043, 18.283], [6.306, 6.677, 23.082], [1.054, 0.276, 23.51], [1.167, 6.5, 19.756], [4.614, 10.287, 18.031], [1.051, 2.718, 23.46], [2.176, 8.675, 17.778], [9.809, 3.782, 17.972], [4.55, 2.719, 23.464], [8.196, 5.16, 18.181], [2.803, 2.675, 21.503], [6.35, 8.993, 17.848], [6.309, 2.412, 19.338], [8.053, 5.529, 23.516], [4.646, 4.694, 16.005], [1.153, 3.796, 19.839], [9.972, 6.251, 18.029], [0.662, 10.147, 15.987], [9.804, 7.932, 21.503], [6.304, 7.931, 21.499], [6.362, 7.663, 19.36], [9.805, 6.68, 23.088], [4.555, 5.528, 23.505], [4.628, 6.552, 19.554], [9.806, 2.683, 21.502], [8.058, 3.845, 19.841], [2.806, 6.674, 23.078], [2.805, 7.927, 21.494], [9.806, 1.426, 23.083], [6.306, -0.042, 21.692], [6.306, 1.424, 23.087], [2.805, 2.333, 19.302], [1.006, 1.32, 19.645], [8.056, 0.276, 23.509], [1.055, 9.341, 21.981], [2.805, 1.424, 23.088], [9.885, 7.668, 19.462], [4.522, 3.818, 19.7], [8.054, 7.971, 23.455], [2.821, 7.581, 19.387], [4.554, 7.969, 23.453], [8.057, 2.718, 23.457], [4.554, 4.086, 21.984], [6.306, 5.206, 21.693], [8.055, 4.093, 21.987], [6.246, 0.999, 17.663], [7.992, 1.272, 19.559], [8.086, 6.551, 19.638], [1.057, 7.97, 23.454], [4.556, 9.34, 21.981], [4.576, 1.302, 19.528], [8.049, 10.257, 18.099], [1.057, 5.528, 23.511], [8.349, 9.762, 15.994], [6.3, 2.679, 21.506], [9.743, 1.077, 17.779], [1.38, 1.237, 13.577], [9.76, 2.788, 16.051], [8.607, 6.929, 13.077], [0.889, 7.261, 15.566], [9.97, 8.956, 13.946], [5.863, 2.432, 15.968], [6.898, 4.946, 15.379], [6.256, 8.594, 15.581], [8.927, 5.736, 15.846], [2.758, 0.766, 17.874], [7.791, 2.91, 14.927], [4.112, 9.398, 16.149], [6.423, 6.26, 17.739], [2.257, 8.755, 15.803], [2.812, 4.407, 15.515]]}, "run_times": ["melt and quench of 2 cells with the learned potential PET-MAD, 64 runs (159 atoms): 3,221 to 5,228 s each on 4 vCPUs (AMD EPYC, Intel Xeon).", "r²SCAN relaxation, 124 runs (159 atoms): 97 to 925 s each on 16 vCPUs (AMD EPYC, Intel Xeon).", "HSE06 single point, 4 runs (159 atoms): 355 to 766 s each on 16 vCPUs (AMD EPYC, Intel Xeon)."]}